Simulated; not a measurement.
{"formula": "SrAu2F8", "space_group": "I-4", "property": "spin–orbit splittings at the band edges", "method": {"name": "r²SCAN with spin–orbit coupling", "program": "dft", "known_error": "In our tests on 11 semiconductors with no atom heavier than tellurium, r²SCAN's split-off energies were typically 5% under the measured ones (in Carrier and Wei, arXiv:cond-mat/0403409), while its gaps are usually too narrow, and its spin splittings have had only one test against measurement (Sakano et al., arXiv:1205.3005)."}, "notes": ["The bands, and so the gap, were made self-consistent with spin–orbit coupling, with no atom moved.", "Coordinates of k are in the reciprocal axes of the conventional cell.", "The remaining notes are on the crystal's structure and ground state.", "In our tests on compounds of Rh, Ir, Pd, Pt or Au with oxygen or a halogen, the gap in r²SCAN was typically 30 to 50% narrower than HSE06's, which may itself be too wide.", "With spin–orbit coupling a gap in r²SCAN is usually too narrow, so it needn't be nearer the real one than the gap without."], "caution": "The crystal's structure or ground state is in some doubt; see the notes after the results.", "structure": {"cell": {"a": 9.549, "c": 7.326}, "sites": [["Sr", "2a", 0, 0, 0], ["Sr", "2c", 0, 0.5, 0.25], ["Au", "8g", 0.1651, 0.225, 0.6226], ["F", "8g", 0.0142, 0.8347, 0.7173], ["F", "8g", 0.0509, 0.7604, 0.2828], ["F", "8g", 0.1005, 0.5904, 0.9618], ["F", "8g", 0.1532, 0.2247, 0.0252]], "relaxed_in": "r²SCAN", "starting_structure": "a calculated one from the Open Quantum Materials Database"}, "values": {"r²SCAN_gap_without_the_coupling_eV": 3.04, "r²SCAN_gap_with_the_coupling_eV": 2.83, "valence_top_at": "near k = (0.33, 0.33, 0)", "conduction_bottom_at": "zone-boundary point k = (0.5, 0.5, 0)", "valence_spin_splitting_meV": 14, "valence_spin_splitting_coefficient_α_eV_Å": 0.05, "conduction_spin_splitting_meV": 0, "conduction_spin_splitting_coefficient_α_eV_Å": "under 0.05"}, "ground_state": {"method": "r²SCAN", "program": "dft", "energy_above_hull_meV_per_atom": 0, "magnetic_order": "none"}, "notes_on_the_results": {"notes": ["Without the coupling, the valence edge at the zone-boundary point k = (0.5, 0.5, 0) has three levels within 103 meV. With it, the second pair of levels there lies 76 meV lower than the first, and the third 152 meV lower. The closest fit to one threefold level has a split-off energy of 89 meV. That doesn't count as a value, since without the coupling another level lies only 17 meV beyond them, and may be among those pairs.", "Without the coupling, the conduction edge isn't a threefold level that lies clear of the other bands, so it gets no split-off energy.", "Spins at the valence edge: the band's two branches lie 14 meV apart. The edge lies 0.155 Å⁻¹ from the zone-boundary point k = (0.5, 0.5, 0), where time reversal makes them meet, and 2.6 meV higher than the band there. Near that point they part by 2αk, with a linear coefficient α of 0.05 eV Å along [1 2 0] and under 0.05 across it. The spins keep mostly to one axis, roughly along [3 1 0]. Their component along it makes up 94% of their squared length, with each direction of k weighted by its splitting squared. The points that are equivalent to it, or nearly, have other axes, and over them all the share is 50%. Rashba's pattern makes up 24% of the spins' squared length, with the same weights.", "Spins at the conduction edge: the band's two branches lie within 1 meV of each other. Near the zone-boundary point k = (0.5, 0.5, 0) they have no splitting that is linear in k, or one with a coefficient under 0.05 eV Å. The fit gives about 0.040, which is too small to be resolved here.", "The remaining notes are on the crystal's structure and ground state.", "Learned potentials relaxed some other structures of this formula and put them higher, and DFT didn't calculate them, so one may still be lower."]}, "run_times": {"this_property": ["r²SCAN+SOC single point with band energies (22 atoms, 32 k-points, with a search for the band edges over many further k-points): 59 s on 16 vCPUs (AMD EPYC)."]}}